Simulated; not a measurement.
{"formula": "BaYCuSe3", "space_group": "Cmcm", "property": "dielectric response", "method": {"name": "r²SCAN perturbation theory for the field, and r²SCAN+rVV10 finite displacements for the vibrations, at 0 K", "program": "dft"}, "notes": ["In our tests on crystals that have gaps under 1.5 eV and no Pb or Bi, the electronic permittivity was up to 40% off.", "Our six compounds of Cu had electronic permittivities 15 to 38% too high.", "The indices and the reflectance, at normal incidence, hold well below the gap and above the vibrations, and the polarisability is by Clausius and Mossotti's relation. A single permittivity is a mean over directions, and the single index and the reflectance follow from the mean electronic permittivity. The principal indices are listed lowest first, and the birefringence is their spread.", "Tensors have x along a and y in the plane of a and b, and a Born tensor is that of the atom at its site's listed position, with a row for each direction of the field. An element's sites are numbered in the structure's order.", "The listed frequencies are harmonic, at Γ and transverse, with each degenerate set given once. Stability away from Γ wasn't calculated.", "The remaining notes are on the crystal's structure and ground state.", "r²SCAN+rVV10 puts Cu's and Ag's filled d levels too high, so such a compound's gap is typically 0.6 to 1.1 eV too narrow, and can close."], "caution": "Some of these results are doubtful; see the notes after them.", "values": {"static_permittivity": 14.2, "electronic_permittivity": 6.76, "ionic_permittivity": 7.45, "refractive_index": 2.6, "principal_refractive_indices": [2.492, 2.653, 2.654], "birefringence": 0.162, "reflectance_below_the_gap": 0.198, "electronic_polarisability_Å3_per_formula_unit": 24.0, "static_permittivity_tensor": [[14.5, 0, 0], [0, 12.3, 0], [0, 0, 15.8]], "electronic_permittivity_tensor": [[7.04, 0, 0], [0, 6.21, 0], [0, 0, 7.04]], "born_charges_e": [{"site": "Ba", "mean": 2.93, "tensor": [[2.61, 0, 0], [0, 3.61, 0], [0, 0, 2.58]]}, {"site": "Y", "mean": 3.74, "tensor": [[4.32, 0, 0], [0, 2.35, 0.24], [0, 0.38, 4.56]]}, {"site": "Cu", "mean": 0.45, "tensor": [[0.53, 0, 0], [0, 0.39, 0], [0, 0, 0.42]]}, {"site": "Se1", "mean": -2.35, "tensor": [[-2.04, 0, 0], [0, -1.91, 0], [0, 0, -3.09]]}, {"site": "Se2", "mean": -2.39, "tensor": [[-2.71, 0, 0], [0, -2.22, 0.24], [0, 0.37, -2.24]]}], "infrared_active_frequencies_cm-1": [51, 72, 92, 94, 94, 98, 110, 142, 150, 156, 161, 167, 190, 197, 206, 210], "permittivity_that_each_adds": [0.59, 0.06, 0.09, 0.57, 0.27, 0.58, 0.93, 0.04, 2.3, 0.03, 0.9, 0.07, 0.0, 0.43, 0.59, 0.0], "other_optical_frequencies_cm-1": [57, 64, 65, 69, 84, 87, 97, 132, 136, 148, 150, 154, 160, 162, 178, 180, 195], "highest_polar_longitudinal_frequency_cm-1": 244}, "structure": {"cell": {"a": 4.148, "b": 13.908, "c": 10.591}, "sites": [["Ba", "4c", 0, 0.2538, 0.25], ["Y", "4a", 0, 0, 0], ["Cu", "4c", 0, 0.533, 0.25], ["Se", "4c", 0, 0.9321, 0.25], ["Se", "8f", 0, 0.3648, 0.5616]], "relaxed_in": "r²SCAN+rVV10", "starting_structure": "a calculated one from the Materials Project"}, "ground_state": {"method": "r²SCAN+rVV10", "program": "dft", "energy_above_hull_meV_per_atom": 0, "magnetic_order": "none"}, "notes_on_the_results": {"notes": ["The least direct gap is only 1.44 eV in r²SCAN, whose gaps are usually too narrow, so the electronic permittivity and the figures that follow from it may be too large. In our tests r²SCAN's ε∞ was 7% above measurement in GaAs, but 29% in Cu₂O, whose band edge has d states.", "Of the 7.45 that the ions add to the mean permittivity, 2.30 comes from the vibration at 150 cm⁻¹ (kinetic energy 48% Y and 47% Se), 0.93 from that at 110 cm⁻¹ (49% Ba, 35% Se and 13% Y) and 0.90 from that at 161 cm⁻¹ (42% Se, 32% Cu and 26% Y). The lowest vibration that adds 0.1 or more is at 51 cm⁻¹ (37% Ba, 37% Se and 21% Y), and adds 0.59. The polar vibrations' mean frequency, weighted by what each adds and taken over inverse squares, is 108 cm⁻¹.", "The lowest optical vibration's kinetic energy is 37% Ba, 37% Se and 21% Y, and the highest one's 66% Y and 28% Se.", "The structure's symmetry forbids piezoelectricity."], "on_the_method": {"known_error": "In our tests against measurements, in r²SCAN, electronic permittivities over 5, in transition metals' compounds, were typically 16% too high (12 crystals), and static ones under 20 in those compounds were 13% off (10, mostly measured at room temperature)."}}, "run_times": {"this_property": ["r²SCAN+rVV10 finite-difference Γ-point phonons with their ground state (12 atoms, 96 k-points): 1.7 min on 16 vCPUs (AMD EPYC).", "r²SCAN DFPT permittivity and Born charges with their ground state (12 atoms, 96 k-points, 96-point k-mesh for the density and further k-points of its own for the field's response): 43 s on 16 vCPUs (AMD EPYC).", "Together these used 39 vCPU-minutes."]}}